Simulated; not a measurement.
{"formula": "ScVFe2", "space_group": "P4/mmm", "property": "magnetic ordering temperature, exchange couplings and magnons", "method": {"name": "r²SCAN linear response, with a classical Monte Carlo", "program": "The DFT code and UppASD 6.0.2"}, "notes": ["The spins are turned slightly, with all the electrons free to relax, and the energy is mapped on E = −Σ J e·e over pairs of unit vectors, so a positive J favours parallel spins.", "In a ferrimagnet the Curie–Weiss temperature describes only the susceptibility far above the transition, and says little about the transition itself.", "The Curie–Weiss temperature is much rougher than an ordering temperature, and can have the wrong sign where couplings compete.", "A coupling's neighbours are the number of such pairs that an atom of its first site has, on average.", "The remaining notes are on the crystal's structure and ground state.", "r²SCAN puts the magnetic metals Cr, Fe and Co too low in energy beside many of their compounds, so one that has been made can seem unstable, most of all where that element is among its competing phases.", "r²SCAN can give a metal moments that are too large, or that the real one lacks, and can choose the wrong order."], "values": {"curie_temperature_K": 1580, "mean_field_temperature_K": 2210, "curie_weiss_temperature_K": -2490, "model_keeps_the_order": true, "magnon_bandwidth_meV": 843, "spin_wave_stiffness_meV_Å2": 2200, "exchange_stiffness_pJ_per_m": 28, "mean_spins_with_what_they_induce_μB": {"V": 1.75, "Fe": 1.79}, "chief_couplings": [{"pair": "V–Fe", "distance_Å": 2.54, "neighbours": 8, "spins": "opposed", "J_meV": -89.2}, {"pair": "V–Fe", "distance_Å": 4.97, "neighbours": 16, "spins": "opposed", "J_meV": -10.6}, {"pair": "Fe–Fe", "distance_Å": 2.75, "neighbours": 1, "spins": "parallel", "J_meV": 36.9}, {"pair": "Fe–Fe", "distance_Å": 3.02, "neighbours": 4, "spins": "parallel", "J_meV": 15.9}, {"pair": "Fe–Fe", "distance_Å": 3.64, "neighbours": 1, "spins": "parallel", "J_meV": 61.4}, {"pair": "Fe–Fe", "distance_Å": 4.09, "neighbours": 4, "spins": "parallel", "J_meV": -15.2}, {"pair": "Fe–Fe", "distance_Å": 4.27, "neighbours": 4, "spins": "parallel", "J_meV": -11.0}, {"pair": "V–V", "distance_Å": 3.02, "neighbours": 4, "spins": "parallel", "J_meV": -21.4}]}, "structure": {"cell": {"a": 3.019, "c": 6.39}, "sites": [["Sc", "1a", 0, 0, 0], ["V", "1b", 0, 0, 0.5], ["Fe", "2h", 0.5, 0.5, 0.2846]], "relaxed_in": "r²SCAN", "starting_structure": "a calculated one from the Alexandria database"}, "ground_state": {"method": "r²SCAN", "program": "dft", "energy_above_hull_meV_per_atom": 126, "magnetic_order": "ferrimagnetic"}, "notes_on_the_results": {"notes": ["In this calculation it is a metal. The moment on Sc (0.71 μB) counts as induced, and not as a spin. Induced moments are by Hirshfeld's partitioning.", "All of one atom's couplings add up to: V +762, Fe +450 meV. In such a sum each counts as positive where it favours this order. The model fades them out between 12 and 24 Å, and each sum is of the faded ones, though the chief couplings are given whole. In the model, parallel spins lie 601 meV per spin above this order, with the structure held.", "In the model this order is stable against every small turn, so no spiral, canting or other order lies lower.", "The magnons are from linear spin-wave theory without anisotropy. Their stiffness is the geometric mean of three principal values that run from 1700 to 2500 meV Å². The higher magnons would be broadened by the electrons' spin flips.", "The response is on a k-mesh of 1,600 points, with a smearing of 0.1 eV.", "A metal's distant couplings converge slowly. In our test on 142 metals of up to 16 atoms, by the force theorem, a k-mesh 1.5 times as fine, with the couplings faded out by 36 Å, changed the mean-field temperature by a median 1%. It changed those stiffnesses and magnon speeds that we would give as values by a median 3%, and one in ten by over 14%, and it reversed the order's stability against small turns in 9 of the metals."]}, "run_times": {"this_property": ["r²SCAN single point (4 atoms, 294 k-points, spin-polarised, light settings): 10 s on 4 vCPUs (Intel Xeon).", "r²SCAN single point with exchange couplings (4 atoms, 1,600 k-points, spin-polarised): 7.3 min on 4 vCPUs (Intel Xeon).", "UppASD, classical Heisenberg Monte Carlo temperature scan with the model's ground state and spin waves (3 spins and 4,481 couplings per cell, supercells of some thousands of spins): 9.3 min on 4 vCPUs (AMD EPYC).", "Together these used 67 vCPU-minutes."]}}